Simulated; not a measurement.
{"material": "Al0.75Sc0.25N with C on 4.17% of the anion sites and O on 4.17% of the anion sites, stress-free", "series": ["Wurtzites with 2 C on anion sites and 2 O on anion sites, in a cell of 48 formula units, stress-free: the host changes", "Al0.75Sc0.25N with n C on anion sites and n O on anion sites, in a cell of 48 formula units, stress-free: the number n changes"], "method": "Plane-wave PAW DFT in our DFT code, with static nuclei, in a neutral periodic cell of 48 formula units, Al36Sc12C2N44O2. Structures were searched with the learned potential PET-MAD, which also proposed the steps, and relaxed on r²SCAN+rVV10's forces at the k-point (¼, ¼, ¼). Values in r²SCAN, PBEsol and LDA are each relaxed again in that functional, on its own lattice, and HSE06's are single points on the r²SCAN+rVV10 structures. Energies, gaps and charges are taken on four k-points that include Γ, after a search for lower electronic states, which also tries spin in the main method, and in the others if the gap is narrow. A gap is between the last filled and the first empty level there, a defect's included. The smooth cutoff is centred at 570 eV, or 510 eV in HSE06. The cell's size and c/a are free, and it keeps its hexagonal or cubic shape. The cations are in one fixed quasi-random arrangement. Coordinations are Hoppe's effective ones, with their weighted bond lengths. PET-MAD tried each compensating vacancy or guest anion on each site in turn, separately in each stress-free phase. The layered structure is the wurtzite's own cell, relaxed with each column's mean buckling held at zero, so it needn't be a minimum. Rock salt and zinc blende have a quasi-random arrangement of their own. Two cells' levels are lined up by the mean electrostatic potential at their N atoms. There is no vibrational, surface or interface energy.", "known_errors": ["The checks against measurements give mean differences, for r²SCAN+rVV10 unless another method is named. Our marks were set beforehand. A value's is in brackets, and changes between compositions or stresses have to be within 50% of their size, with 80% going the right way.", "The lattice constant a, against AlScN and GaScN films: 0.8% off on 13 values (mark 1%); the changes are 31% off; 9 of 9 go the right way. This met our marks.", "The ratio c/a, against AlScN, AlBN, GaScN and ZnMgO films: 0.9% off on 20 values (mark 1.5%); the changes are 33% off; 12 of 12 go the right way. This met our marks.", "The HSE06 gap, against AlScN, AlBN, AlYN and ZnMgO films: 12% off on 13 values (mark 10%); the changes are 39% off; 7 of 8 go the right way. This missed our marks.", "The dopant's share past which rock salt is lower than wurtzite, against where it first appears in films: 33% off on 4 values (mark 25%). This missed our marks. It's 49% against 35 to 40% in AlScN, 37% against 58% in ZnMgO, and 19% against 30% in AlCrN.", "Other dopants weren't checked, nor the effects of vacancies or strain.", "VASP's r²SCAN+rVV10 differs by 1% on 7 energies (of 339 meV per formula unit on average).", "In undoped crystals, on 33 energies (of 350 meV per formula unit on average), the differences from the RPA are 3% for r²SCAN+rVV10, 5% for r²SCAN, 9% for PBEsol, 6% for LDA and 4% for HSE06.", "A doped cell's stress-free phases are searched twice, the second time harder. So a lower form may remain.", "Another quasi-random arrangement of the dopants changed 36 energies between phases by 5% on average, and 27 meV per formula unit at most."], "energy_over_the_wurtzite_phase_meV_per_formula_unit": {"layered hexagonal (held flat)": {"r²SCAN+rVV10": 112.9, "r²SCAN": 122.3, "PBEsol": 78.3, "LDA": 71.4, "HSE06": 110.8, "methods_agree_on_the_sign": "yes"}, "rock salt": {"r²SCAN+rVV10": 175.3, "r²SCAN": 218.3, "PBEsol": 91.2, "LDA": 71.8, "HSE06": 178.9, "methods_agree_on_the_sign": "yes"}, "zinc blende": {"r²SCAN+rVV10": 116.3, "r²SCAN": 114.8, "PBEsol": 107.9, "LDA": 112.8, "HSE06": 120.3, "methods_agree_on_the_sign": "yes"}}, "lowest_of_these": {"r²SCAN+rVV10": "wurtzite", "r²SCAN": "wurtzite", "PBEsol": "wurtzite", "LDA": "wurtzite", "HSE06": "wurtzite"}, "changes": {"from": "AlN with Sc on 25% of the cation sites, stress-free", "the layered hexagonal (held flat) phase's energy over the wurtzite phase's, in meV per formula unit": {"r²SCAN+rVV10": 1.3, "r²SCAN": 0.0, "PBEsol": 3.5, "LDA": 5.0, "HSE06": 1.1, "methods_agree_on_the_sign": "too close to tell"}, "the rock salt phase's energy over the wurtzite phase's, in meV per formula unit": {"r²SCAN+rVV10": 17.6, "r²SCAN": 15.9, "PBEsol": 16.7, "LDA": 18.4, "HSE06": 18.6, "methods_agree_on_the_sign": "yes"}, "the zinc blende phase's energy over the wurtzite phase's, in meV per formula unit": {"r²SCAN+rVV10": 16.5, "r²SCAN": 15.9, "PBEsol": 14.5, "LDA": 16.3, "HSE06": 16.6, "methods_agree_on_the_sign": "yes"}, "the wurtzite phase's gap, in eV": {"r²SCAN+rVV10": -1.0, "r²SCAN": -1.01, "PBEsol": -0.9, "LDA": -0.92, "HSE06": -1.09, "methods_agree_on_the_sign": "yes"}, "the wurtzite phase's last filled and first empty levels, in eV": {"HSE06": [0.95, -0.14]}}, "phases": {"wurtzite": {"search": "PET-MAD relaxed 251 starts, of which 251 kept this phase, and r²SCAN+rVV10 refined 18.", "r²SCAN+rVV10": {"a_A": 3.237, "c_A": 4.949, "c_over_a": 1.529, "mean_u": 0.3967, "least_and_most_buckling_of_a_column_A": [0.2, 0.6], "volume_per_cation_site_A3": 22.45, "by_element": {"Al": {"coordination": 4.0, "bond_A": 1.902, "bader_charge_e": 2.49}, "Sc": {"coordination": 4.0, "bond_A": 2.087, "bader_charge_e": 1.89}, "N": {"coordination": 3.8, "bond_A": 1.925, "bader_charge_e": -2.36}, "O": {"coordination": 3.7, "bond_A": 1.958, "bader_charge_e": -1.63}, "C": {"coordination": 3.9, "bond_A": 2.028, "bader_charge_e": -2.72}}}, "r²SCAN": {"a_A": 3.239, "c_A": 4.964}, "PBEsol": {"a_A": 3.244, "c_A": 4.937}, "LDA": {"a_A": 3.22, "c_A": 4.887}, "gap_eV": {"r²SCAN+rVV10": 2.93, "r²SCAN": 2.96, "PBEsol": 2.53, "LDA": 2.48, "HSE06": 3.72}, "lowest_sites_found": [{"what": "O", "bonded_sites": ["Al", "Al", "Sc", "Sc"]}, {"what": "C", "bonded_sites": ["Al", "Al", "Al", "Sc"]}, {"what": "O", "bonded_sites": ["Al", "Al", "Sc", "Sc"]}, {"what": "C", "bonded_sites": ["Al", "Al", "Sc", "Sc"]}]}, "layered hexagonal (held flat)": {"r²SCAN+rVV10": {"a_A": 3.385, "c_A": 4.299, "c_over_a": 1.27, "mean_u": 0.5, "least_and_most_buckling_of_a_column_A": [0.0, 0.0], "volume_per_cation_site_A3": 21.33, "by_element": {"Al": {"coordination": 4.4, "bond_A": 1.959, "bader_charge_e": 2.51}, "Sc": {"coordination": 4.9, "bond_A": 2.112, "bader_charge_e": 1.88}, "N": {"coordination": 4.5, "bond_A": 1.988, "bader_charge_e": -2.37}, "O": {"coordination": 3.3, "bond_A": 1.964, "bader_charge_e": -1.61}, "C": {"coordination": 4.8, "bond_A": 2.046, "bader_charge_e": -2.68}}}, "r²SCAN": {"a_A": 3.388, "c_A": 4.307}, "PBEsol": {"a_A": 3.392, "c_A": 4.288}, "LDA": {"a_A": 3.367, "c_A": 4.245}, "gap_eV": {"r²SCAN+rVV10": 1.91, "r²SCAN": 1.93, "PBEsol": 1.49, "LDA": 1.4, "HSE06": 2.76}, "last_filled_and_first_empty_levels'_shifts_from_the_wurtzite_phase_eV": {"HSE06": [0.76, -0.21]}}, "rock salt": {"search": "PET-MAD relaxed 251 starts, of which 251 kept this phase, and r²SCAN+rVV10 refined 18.", "r²SCAN+rVV10": {"a_A": 4.18, "volume_per_cation_site_A3": 18.26, "by_element": {"Al": {"coordination": 5.8, "bond_A": 2.054, "bader_charge_e": 2.53}, "Sc": {"coordination": 5.9, "bond_A": 2.158, "bader_charge_e": 1.89}, "N": {"coordination": 5.8, "bond_A": 2.074, "bader_charge_e": -2.38}, "C": {"coordination": 5.8, "bond_A": 2.078, "bader_charge_e": -2.75}, "O": {"coordination": 5.0, "bond_A": 2.11, "bader_charge_e": -1.62}}}, "r²SCAN": {"a_A": 4.185}, "PBEsol": {"a_A": 4.181}, "LDA": {"a_A": 4.146}, "gap_eV": {"r²SCAN+rVV10": 2.02, "r²SCAN": 2.04, "PBEsol": 1.54, "LDA": 1.48, "HSE06": 2.82}, "last_filled_and_first_empty_levels'_shifts_from_the_wurtzite_phase_eV": {"HSE06": [0.36, -0.54]}, "lowest_sites_found": [{"what": "C", "bonded_sites": ["Al", "Al", "Al", "Al", "Sc", "Sc"]}, {"what": "O", "bonded_sites": ["Al", "Al", "Al", "Sc", "Sc", "Sc"]}, {"what": "C", "bonded_sites": ["Al", "Al", "Al", "Sc", "Sc", "Sc"]}, {"what": "O", "bonded_sites": ["Al", "Al", "Al", "Sc", "Sc", "Sc"]}]}, "zinc blende": {"search": "PET-MAD relaxed 251 starts, of which 251 kept this phase, and r²SCAN+rVV10 refined 18.", "r²SCAN+rVV10": {"a_A": 4.497, "volume_per_cation_site_A3": 22.73, "by_element": {"Al": {"coordination": 4.0, "bond_A": 1.911, "bader_charge_e": 2.48}, "Sc": {"coordination": 4.0, "bond_A": 2.065, "bader_charge_e": 1.87}, "N": {"coordination": 3.9, "bond_A": 1.935, "bader_charge_e": -2.33}, "O": {"coordination": 3.8, "bond_A": 1.984, "bader_charge_e": -1.63}, "C": {"coordination": 4.0, "bond_A": 1.942, "bader_charge_e": -3.04}}}, "r²SCAN": {"a_A": 4.503}, "PBEsol": {"a_A": 4.501}, "LDA": {"a_A": 4.464}, "gap_eV": {"r²SCAN+rVV10": 2.44, "r²SCAN": 2.47, "PBEsol": 2.08, "LDA": 2.05, "HSE06": 3.11}, "last_filled_and_first_empty_levels'_shifts_from_the_wurtzite_phase_eV": {"HSE06": [-0.18, -0.79]}, "lowest_sites_found": [{"what": "O", "bonded_sites": ["Al", "Al", "Sc", "Sc"]}, {"what": "C", "bonded_sites": ["Al", "Al", "Al", "Al"]}, {"what": "O", "bonded_sites": ["Al", "Al", "Sc", "Sc"]}, {"what": "C", "bonded_sites": ["Al", "Al", "Al", "Al"]}]}}, "r²SCAN+rVV10_structure_of_the_wurtzite_phase": {"cell_A": [[9.71, 0.0, 0.0], [0.0, 11.212, 0.0], [0.0, 0.0, 9.899]], "fractional_positions": {"Al": "0.9939 0.0068 0.0028; 0.1619 0.2528 0.0037; 0.0002 0.1632 0.2526; 0.1608 0.4136 0.2502; 0.9915 0.0033 0.5042; 0.1525 0.2535 0.5021; 0.9941 0.1703 0.7533; 0.1576 0.4160 0.7547; 0.9999 0.4985 0.0017; 0.0010 0.6691 0.2554; 0.1541 0.9169 0.2593; 0.9948 0.4987 0.5052; 0.1521 0.7523 0.5077; 0.9887 0.6629 0.7504; 0.1567 0.9217 0.7387; 0.3300 0.1728 0.2635; 0.5044 0.4103 0.2599; 0.5107 0.2475 0.5006; 0.3331 0.4970 0.0084; 0.5028 0.7477 0.9892; 0.5102 0.9239 0.2571; 0.5148 0.7508 0.5094; 0.5046 0.9140 0.7480; 0.8366 0.2483 0.0026; 0.6702 0.1604 0.2578; 0.6762 0.9980 0.5070; 0.8342 0.2499 0.5046; 0.6765 0.1653 0.7494; 0.8380 0.4164 0.7553; 0.6668 0.5012 0.9998; 0.8387 0.7483 0.0037; 0.8387 0.9185 0.2560; 0.6777 0.5016 0.5075; 0.8350 0.7510 0.5041; 0.6789 0.6702 0.7565; 0.8401 0.9143 0.7501", "Sc": "0.1559 0.7500 0.9832; 0.3294 0.0023 0.0040; 0.5015 0.2532 0.0011; 0.3333 0.9892 0.4749; 0.3277 0.1657 0.7285; 0.5051 0.4184 0.7399; 0.3287 0.6755 0.2451; 0.3277 0.4919 0.4846; 0.3326 0.6694 0.7247; 0.6742 0.9954 0.9911; 0.8361 0.4125 0.2450; 0.6699 0.6693 0.2455", "N": "0.9984 0.0018 0.1928; 0.1620 0.2498 0.1970; 0.9951 0.1644 0.4443; 0.1420 0.4098 0.4381; 0.9957 0.0074 0.6959; 0.1442 0.2577 0.6923; 0.9995 0.1682 0.9461; 0.1647 0.4175 0.9493; 0.0115 0.5096 0.1910; 0.1499 0.7593 0.1927; 0.9942 0.6635 0.4489; 0.1392 0.9115 0.4506; 0.9979 0.5005 0.6980; 0.1429 0.7580 0.7100; 0.9833 0.6545 0.9398; 0.5033 0.2460 0.2141; 0.3297 0.1837 0.4621; 0.5219 0.4113 0.4541; 0.3317 0.9811 0.6979; 0.5172 0.2405 0.6926; 0.3203 0.1747 0.9419; 0.5001 0.4297 0.9490; 0.3343 0.4861 0.2089; 0.5279 0.9084 0.4462; 0.3173 0.4893 0.6935; 0.5232 0.7532 0.7012; 0.3408 0.6612 0.9624; 0.4974 0.9061 0.9386; 0.6740 0.9977 0.2016; 0.8338 0.2342 0.1931; 0.6734 0.1615 0.4501; 0.8339 0.4144 0.4544; 0.6736 0.9986 0.7034; 0.8342 0.2525 0.6968; 0.6803 0.1713 0.9388; 0.8343 0.4142 0.9533; 0.6551 0.4950 0.1900; 0.8462 0.7575 0.1945; 0.6747 0.6646 0.4524; 0.8355 0.9157 0.4487; 0.6867 0.5101 0.6999; 0.8354 0.7530 0.6953; 0.6717 0.6686 0.9546; 0.8540 0.9067 0.9406", "O": "0.1475 0.9312 0.9316; 0.5055 0.7688 0.1809", "C": "0.3315 0.9991 0.2253; 0.3331 0.6832 0.4662"}}, "run_times": ["one phase's search with PET-MAD, and its r²SCAN+rVV10 relaxations in our DFT code, 6 runs (96 atoms): 559 to 2,039 s each on 8 vCPUs (AMD EPYC 9755, Intel Xeon, Intel Xeon 6975P-C).", "one route's r²SCAN+rVV10 relaxations and elastic bands in our DFT code, with starts and steps from PET-MAD (96 atoms): 683 s on 8 vCPUs (AMD EPYC 9755).", "r²SCAN+rVV10 single points in our DFT code, with a search for lower electronic states and Bader charges (96 atoms): 584 s on 8 vCPUs (AMD EPYC 9755).", "the phases, bands and saddle relaxed again in r²SCAN, in our DFT code, with steps from PET-MAD (96 atoms): 459 s on 8 vCPUs (AMD EPYC 9755).", "r²SCAN single points in our DFT code, with a search for lower electronic states (96 atoms): 356 s on 8 vCPUs (AMD EPYC 9755).", "the phases, bands and saddle relaxed again in PBEsol, in our DFT code, with steps from PET-MAD (96 atoms): 363 s on 8 vCPUs (AMD EPYC 9755).", "PBEsol single points in our DFT code, with a search for lower electronic states (96 atoms): 85 s on 8 vCPUs (AMD EPYC 9755).", "the phases, bands and saddle relaxed again in LDA, in our DFT code, with steps from PET-MAD (96 atoms): 449 s on 8 vCPUs (AMD EPYC 9755).", "LDA single points in our DFT code, with a search for lower electronic states (96 atoms): 62 s on 8 vCPUs (AMD EPYC 9755).", "HSE06 single points in our DFT code, with a search for lower electronic states (96 atoms): 37 s on one H100."]}